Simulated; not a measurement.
{"property": "adsorption energy", "adsorbate": "SiMe3(NC4H8)", "adsorbate_name": "trimethyl(pyrrolidino)silane", "adsorbate_formula": "C7H17NSi", "surface": "bare TiN(100)", "series": ["Adsorption of trimethylsilyl compounds, Me3SiX, on bare TiN(100), changing the group X", "Adsorption of SiMe3(NC4H8) on the metals, nitrides and oxides that meet in selective deposition, changing the surface"], "definition": "The energy of the slab with one adsorbate, less those of the relaxed clean slab and the free adsorbate, so that a negative one means binding. It has no zero-point, thermal or spin–orbit term.", "method": "Plane-wave PAW DFT, with a dipole correction and Gaussian smearing of 0.2 eV, extrapolated to none. r²SCAN+rVV10 relaxed the slabs at a cutoff of 570 eV with a shifted 2×2 mesh, and their energies are single points with a Γ-centred 3×3 mesh. rev-vdW-DF2 and vdW-DF2 each relaxed the lowest structure and its references again, with no search of its own (so a looser form may be lower in it) and with the slab scaled to its own lattice, at 510 eV (570 for vdW-DF2). The free adsorbate is in a box, at Γ with 0.01 eV of smearing, relaxed from a conformer that the learned potential OrbMol chose. The DFT code's cutoffs are the middle of a smooth edge, and its single points have its search for lower electronic states. The slab's runs have no spin.", "slab": "The slab was cut from the bulk crystal, with 4 atomic layers. The lowest 2 are held at the bulk's places. Its cell has 52 Ti and 52 N, and one adsorbate on one side, which is 0.86 per nm².", "search": "The learned potential PET-MAD with D3 and another learned potential proposed poses from 240 starts and 48 further moves. DFT took a few steps in 10 trials, and went on to relax 4. The search was for the whole molecule, and didn't look for its reactions, whose products may lie much lower. Starts were put in contact, so a barrier may lie between the gas and a structure here.", "known_errors": "Against 5 measured energies of small molecules on RuO₂, IrO₂ and TiN, r²SCAN+rVV10 failed our check. It missed them by 0.47 eV on average (41% of their mean), mostly binding too strongly. The other methods' errors in the energies were 31% in rev-vdW-DF2, 17% in vdW-DF2 and 36% in RPBE. None of those adsorbates had Si. Against the RPA on its own structures, on Cu, Ru, Mo and TiN, r²SCAN+rVV10 bound molecules more strongly by 0.42 eV on average (44%, in 38 cases), and atoms and radicals by 0.45 eV (12%, in 17). rev-vdW-DF2 did so by 21% and 13%. In 70 random cases, two searches that were at least as thorough as this one differed by over 0.05 eV in five (by up to 1.2 eV, or about 50%), and in a sixth only one of them found a minimum with the molecule whole. So a lower structure is missed in a few per cent or more. In 25 cases, 1.3 to 2 times the area moved the energy by 0.02 eV on average (1%), and 0.19 at most. On ten metallic faces two more held layers moved CO's and O's energies by 0.06 eV on average (2%), and by 0.13 at most. ", "notes": ["Relaxed again without the slab, the molecule ended 0.01 eV below its first form in r²SCAN+rVV10, and the energies count from that lower one, which needn't be the lower in the other functionals."], "adsorption_energy_eV": {"r²SCAN+rVV10": -1.21, "rev-vdW-DF2": -0.98, "vdW-DF2": -0.76}, "agreement": "The 3 functionals agree on the sign. They span 0.45 eV, or 37% of r²SCAN+rVV10's value.", "log10_of_the_desorption_rate_per_s": {"about": "Only an estimate, which takes the binding energy for the barrier. Its prefactor of 1e16 per second is assumed, and could be off by two or three powers of ten. Each 0.1 eV of error in the energy is about another, and r²SCAN+rVV10 mostly binds too strongly, so the true rate is probably higher, and may lie outside the range. A reaction may come first.", "150 °C": {"r²SCAN+rVV10": 2, "range_over_the_functionals": [2, 7]}, "300 °C": {"r²SCAN+rVV10": 5, "range_over_the_functionals": [5, 9]}}, "in_r²SCAN+rVV10": {"geometry": {"about": "A bond here is a distance within 0.4 Å of the sum of two covalent radii, or 0.3 Å with H.", "binding": "Its N is bonded to 1 Ti of the surface.", "bonds_to_the_surface": {"adsorbate N (which had bonds to 2 C and 1 Si) to surface Ti (which had 5 N among its neighbours)": {"ang": [2.62], "bond_index_ICOBI": [0.2]}}, "height_of_its_lowest_N_over_the_outermost_N_and_Ti_ang": 2.62, "its_most_changed_bonds_free_and_adsorbed_ang": {"Si–N": [[1.724, 1.78]], "C–N": [[1.464, 1.504], [1.47, 1.492]]}, "angles_free_and_adsorbed_deg": {"at its bonded N": [[110.1, 122.1, 123.8], [106.2, 111.0, 111.9]]}, "largest_move_in_the_slab_but_for_H_ang": {"Ti": 0.1}, "shortest_distance_to_its_periodic_images_ang": 4.43}, "parts_of_the_energy_eV": {"straining_the_slab": 0.09, "straining_the_adsorbate": 0.3, "between_its_periodic_images_without_the_slab": -0.01, "joining_the_two_in_those_shapes": -1.59}, "rVV10's_term_within_the_whole_eV": -0.76, "bader_charges_e": {"net_on_the_adsorbate's_atoms": -0.08, "at_its_closest_bonds_before_and_after": {"adsorbate N (which had bonds to 2 C and 1 Si)": [-1.51, -1.45], "surface Ti (which had 5 N among its neighbours)": [1.84, 1.88]}}, "dipole_of_the_free_adsorbate_debye": 0.62, "work_function_clean_and_covered_eV": [2.78, 2.04], "d_band_centre_of_the_clean_site_from_the_fermi_level_eV": {"Ti": 0.83}, "other_relaxed_structures": [{"binding": "Its H is near enough to the surface's Ti for a long or partial bond.", "closest_bonds": ["adsorbate H (which had bonds to 1 C) to surface Ti (which had 5 N among its neighbours), 2.31 Å"], "energy_from_the_same_zero_eV": -0.93}], "structure": {"about": "In Å, from the slab's nearest atom, with z along the outward normal.", "cell_ang": [[10.77, 0.0, 0.0], [0.0, 10.77, 0.0], [0.0, 0.0, 30.0]], "adsorbate": ["Si 2.66 -2.94 3.48", "C 1.26 -4.08 2.96", "H 1.60 -4.94 2.39", "H 0.71 -4.46 3.83", "H 0.53 -3.52 2.36", "C 4.40 -3.52 3.09", "H 4.42 -4.47 2.54", "H 4.91 -2.76 2.49", "H 4.99 -3.66 3.99", "C 2.52 -2.77 5.35", "H 2.69 -3.75 5.81", "H 3.26 -2.08 5.78", "H 1.53 -2.43 5.66", "C 1.49 0.38 4.10", "C 2.82 0.89 3.55", "C 3.52 -0.40 3.12", "N 2.43 -1.36 2.71", "C 1.14 -0.72 3.11", "H 1.62 -0.03 5.10", "H 0.72 1.15 4.14", "H 2.65 1.53 2.68", "H 3.41 1.45 4.27", "H 4.23 -0.27 2.30", "H 4.10 -0.81 3.96", "H 0.43 -1.46 3.50", "H 0.67 -0.26 2.23"], "nearest_atoms_of_the_slab": ["Ti 0.00 0.00 0.00", "N 4.57 -1.24 0.15", "Ti 0.84 -4.15 0.02", "Ti 4.98 -3.32 0.02", "Ti 4.16 0.84 0.00", "N 1.25 -6.22 0.16", "N 2.08 0.42 0.14", "Ti 2.49 -1.65 0.11", "N 0.41 -2.07 0.16", "N 5.39 -5.39 0.16", "N 2.91 -3.74 0.16", "N -1.24 -4.56 0.16", "Ti 1.66 2.48 0.00", "N 3.74 2.89 0.16", "Ti 3.33 -5.81 -0.01", "N 7.05 -2.90 0.17", "N 6.22 1.24 0.16", "N -0.41 2.07 0.16", "Ti -1.65 -2.49 0.00", "Ti 6.64 -0.83 0.00", "N -2.06 -0.42 0.16", "Ti -0.82 -6.63 0.01"]}}, "as_the_other_functionals_relaxed_it": {"rev-vdW-DF2": {"lattice_longer_by_percent": 0.1, "bond_from_its_N_to_Ti_ang": 2.67}, "vdW-DF2": {"lattice_longer_by_percent": 2.5, "binding": "Its H is near enough to the surface's Ti for a long or partial bond.", "distance_from_its_H_to_Ti_ang": 2.53}}, "orbital_levels_from_the_vacuum_eV": {"about": "An empty level within 1.2 eV of the vacuum is left out.", "r²SCAN+rVV10": {"free_adsorbate": {"highest_filled": -4.74}}}, "runs_below": "They are those on the slab with its adsorbate, and any that ran out of memory. The references' had like inputs, and are left out with their warnings. The first steps were stopped after six on purpose, which the DFT code can call a failure.", "run_times": ["run in the DFT code that needed more memory, 2 runs: 47 to 64 s each on 8 vCPUs (AMD EPYC).", "relaxations with a learned potential, and not DFT (130 atoms): 37 s on one shared H100.", "search for poses with the learned potential PET-MAD-S 1.6.0 and D3 (130 atoms): 1,836 s on 16 vCPUs (AMD EPYC).", "r²SCAN+rVV10 first steps from several poses in the DFT code, 3 runs (130 atoms): 693 to 1,471 s each on 8 vCPUs (AMD EPYC).", "r²SCAN+rVV10 relaxation, 4 runs (130 atoms): 128 to 1,024 s each on 8 vCPUs (AMD EPYC).", "r²SCAN+rVV10 single point, 2 runs (130 atoms): 347 to 602 s each on 16 vCPUs (AMD EPYC).", "rev-vdW-DF2 relaxation (130 atoms): 232 s on 8 vCPUs (AMD EPYC).", "rev-vdW-DF2 single point (130 atoms): 77 s on 16 vCPUs (AMD EPYC).", "vdW-DF2 relaxation (130 atoms): 491 s on 8 vCPUs (AMD EPYC).", "vdW-DF2 single point (130 atoms): 121 s on 16 vCPUs (AMD EPYC)."]}